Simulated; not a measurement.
{"formula": "C10H16BrN2O2S4Sb", "space_group": "P-1", "property": "orbital make-up of the electronic states", "method": {"name": "r²SCAN+rVV10, with Löwdin's projections of the states", "program": "our DFT code", "known_error": "In our tests on 61 crystals, our DFT code and VASP agreed within 0.05 eV on a centre and 1 point on a share nine times in ten, but another choice of orbitals often changes a share by 10 to 60% of itself, and typically moves a centre by 0.1 eV, or by 0.3 for an early metal's d and 0.7 for a metal's p."}, "notes": ["Our DFT code projects the states on free atoms' orbitals, made orthogonal by Löwdin's method, and our own script averages over energy, so counts and shares are approximate.", "A shell's centre is the mean energy of the middle 80% of its filled states, over all its element's atoms, and its marks are the means around their 10% and 90% points. Its count includes its share of the bonds, so a formally empty shell has one too.", "Energies are from the valence-band top, and states are counted down to −12 eV, or −17 for Sb 5s. A shell may have gaps between its marks, so its centre is a mean and needn't be a level. Weight in a distant band can pull a mark far out, and the centre too.", "The shares of the highest filled and the lowest empty state are means over any states that are degenerate with them. Those within 0.3 eV can differ, since a flatter band nearby can outweigh that state.", "The rest of the states lies in shells that aren't named, such as most elements' outer s, or in no orbital, as between the atoms.", "These states are calculated without spin–orbit coupling, which would split Br 4p and Sb 5p.", "The remaining notes are on the crystal's structure and ground state.", "In a crystal of molecules, the gap in r²SCAN+rVV10 was typically 35 to 45% narrower than by G₀W₀ in our tests."], "caution": "Some of these results are doubtful; see the notes after them.", "values": {"filled_shells": {"N 2p": {"electrons_per_atom": 3.2, "centre_eV": -5.66, "lower_mark_eV": -10.8, "upper_mark_eV": -0.7}, "H 1s": {"electrons_per_atom": 0.7, "centre_eV": -5.54, "lower_mark_eV": -10.1, "upper_mark_eV": -2.4}, "Sb 5s": {"electrons_per_atom": 1.9, "centre_eV": -7.45, "lower_mark_eV": -11.8, "upper_mark_eV": -0.6}, "Sb 5p": {"electrons_per_atom": 2.1, "centre_eV": -2.94, "lower_mark_eV": -5.6, "upper_mark_eV": -1.3}, "C 2p": {"electrons_per_atom": 2.7, "centre_eV": -5.55, "lower_mark_eV": -8.8, "upper_mark_eV": -2.8}, "O 2p": {"electrons_per_atom": 4.5, "centre_eV": -3.83, "lower_mark_eV": -8.5, "upper_mark_eV": -0.8}, "S 3p": {"electrons_per_atom": 4.2, "centre_eV": -2.19, "lower_mark_eV": -6.1, "upper_mark_eV": -0.3}, "Br 4p": {"electrons_per_atom": 5.6, "centre_eV": -0.95, "lower_mark_eV": -2.6, "upper_mark_eV": -0.3}}, "shares_within_0.3_eV_of_the_valence_band_top_percent": {"S 3p": 48, "Br 4p": 16, "N 2p": 10, "Sb 5s": 7, "O 2p": 6, "C 2p": 6, "H 1s": 3, "Sb 5p": 2, "the rest": 2}, "shares_within_0.3_eV_of_the_conduction_band_bottom_percent": {"Sb 5p": 28, "C 2p": 24, "S 3p": 23, "N 2p": 9, "H 1s": 3, "Br 4p": 1, "Sb 5s": 1, "the rest": 9}, "shares_of_the_highest_filled_state_percent": {"S 3p": 45, "Br 4p": 23, "Sb 5s": 9, "N 2p": 5, "O 2p": 5, "C 2p": 5, "Sb 5p": 4, "H 1s": 2, "the rest": 2}, "shares_of_the_lowest_empty_state_percent": {"C 2p": 28, "Sb 5p": 26, "S 3p": 21, "N 2p": 11, "H 1s": 4, "Br 4p": 1, "the rest": 9}}, "structure": {"cell": {"a": 6.33, "b": 11.027, "c": 13.102, "alpha": 70.28, "beta": 82.01, "gamma": 76.5}, "sites": [["N", "2i", 0.2114, 0.3066, 0.0528], ["N", "2i", 0.2828, 0.1489, 0.5946], ["H", "2i", 0.0582, 0.3369, 0.9126], ["H", "2i", 0.075, 0.7452, 0.9639], ["H", "2i", 0.112, 0.1062, 0.9268], ["H", "2i", 0.1089, 0.0252, 0.7143], ["H", "2i", 0.1132, 0.013, 0.5822], ["H", "2i", 0.2144, 0.0548, 0.0588], ["H", "2i", 0.2793, 0.9615, 0.3849], ["H", "2i", 0.2839, 0.9478, 0.2528], ["H", "2i", 0.3023, 0.8231, 0.0493], ["H", "2i", 0.3517, 0.8185, 0.7044], ["H", "2i", 0.3453, 0.1776, 0.7361], ["H", "2i", 0.4403, 0.3821, 0.932], ["H", "2i", 0.4465, 0.9061, 0.927], ["H", "2i", 0.5036, 0.9062, 0.5896], ["H", "2i", 0.5033, 0.2517, 0.6182], ["H", "2i", 0.4694, 0.6785, 0.9342], ["Sb", "2i", 0.0125, 0.5261, 0.6766], ["C", "2i", 0.0831, 0.2628, 0.9925], ["C", "2i", 0.1217, 0.3592, 0.13], ["C", "2i", 0.2019, 0.1321, 0.9792], ["C", "2i", 0.1947, 0.2452, 0.5108], ["C", "2i", 0.2107, 0.0235, 0.6398], ["C", "2i", 0.4062, 0.9111, 0.665], ["C", "2i", 0.3824, 0.956, 0.3111], ["C", "2i", 0.4352, 0.1647, 0.6616], ["C", "2i", 0.4383, 0.3034, 0.0099], ["C", "2i", 0.4614, 0.8286, 0.0059], ["O", "2i", 0.4124, 0.1407, 0.9279], ["O", "2i", 0.463, 0.0737, 0.2626], ["S", "2i", 0.0049, 0.2253, 0.4386], ["S", "2i", 0.1493, 0.6222, 0.8316], ["S", "2i", 0.2727, 0.3964, 0.4664], ["S", "2i", 0.287, 0.4145, 0.1933], ["Br", "2i", 0.1565, 0.7059, 0.2666]], "relaxed_in": "r²SCAN+rVV10", "starting_structure": "a measured one from the Crystallography Open Database"}, "ground_state": {"method": "r²SCAN+rVV10", "program": "our DFT code", "energy_above_hull_meV_per_atom": 204, "magnetic_order": "none"}, "notes_on_the_results": {"notes": ["What a shell has below the lowest energy that is counted, as in the 2s bands of N, O and F, is left out, so its count can be short. That limit may run through a band here, so the marks and centres of N 2p and H 1s may depend on it."]}, "run_times": {"this_property": ["Our DFT code, r²SCAN+rVV10 single point with density of states (72 atoms, 36 k-points, 270-point k-mesh for the density of states): 6.7 min on 16 vCPUs (Intel Xeon)."]}}